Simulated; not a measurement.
{"formula": "Zn4MnSe4S", "space_group": "Imm2", "property": "relaxed structure and formation energy", "method": {"name": "r²SCAN", "program": "dft", "known_error": "On compounds other than oxides and halides in our tests, it missed measured formation enthalpies by 0.06 eV per atom and volumes by 1.6% on average. Its competing phases and elements may have used one too. Put on one zero, their energies agreed within 0.13 meV per atom in nine of ten, but about one magnetic run in fifty ended in another state."}, "notes": ["A learned potential took the relaxation's first steps, and DFT finished it. No distortion of lower symmetry was looked for, except any that an order of spins or orbitals brings, so the crystal may be unstable against one.", "The hull is built from a list of measured and predicted phases of these elements, in the same method. Most of those were relaxed by a learned potential and then loosely by DFT, which in a few left the potential's cell as it was.", "In our tests the cohesive energies of 22 transition metals missed by 0.4 eV per atom on average, and a compound carries its elements' errors in proportion.", "A label such as Zn1 counts that element's sites, in the structure's order.", "Our list of phases has no other structure of this formula, so none was compared.", "Its gap is called direct or indirect in the zone of the magnetic cell, which is twice as large as the crystal's primitive cell and folds its bands.", "r²SCAN can choose the wrong magnetic order, or give one to a crystal that really has none."], "caution": "Some of these results are doubtful; see the notes after them.", "structure": {"cell": {"a": 3.992, "b": 19.918, "c": 5.66}, "sites": [["Zn", "4d", 0, 0.2011, 0], ["Zn", "4d", 0, 0.4024, 0.0028], ["Mn", "2a", 0, 0, 0.0317], ["Se", "4d", 0, 0.1, 0.7536], ["Se", "4d", 0, 0.3017, 0.7516], ["S", "2b", 0, 0.5, 0.7696]], "relaxed_in": "r²SCAN", "before_relaxation": {"source": "a calculated one, made by putting other elements into a structure from the Materials Project or the Crystallography Open Database and relaxing it with the learned potential PET-OMat", "space_group": "Imm2", "cell": {"a": 4.043, "b": 20.12, "c": 5.717}, "sites": [["Zn", "4d", 0, 0.2008, 0], ["Zn", "4d", 0, 0.403, 0.0021], ["Mn", "2a", 0, 0, 0.0302], ["Se", "4d", 0, 0.0989, 0.7544], ["Se", "4d", 0, 0.3018, 0.7519], ["S", "2b", 0, 0.5, 0.7663]]}}, "values": {"formation_energy_eV_per_atom": -0.892, "energy_above_hull_meV_per_atom": 13, "cohesive_energy_eV_per_atom": 3.11, "band_gap_eV": 2.07, "gap_is_direct": true, "least_direct_gap_eV": 2.07, "density_g_per_cm3": 4.9, "volume_Å3_per_atom": 22.5, "magnetic_order": "antiferromagnetic", "kind_of_order_is_decided_in_this_method": true, "net_moment_μB_per_formula_unit": 0.0, "dimensions_of_bonding": 3, "is_polar": true, "nearest_neighbours_Å": {"Zn–S": 2.35, "Mn–S": 2.41, "Zn–Se": 2.45}, "neighbours": {"Zn1": "4 Se at 2.45 Å [ZnSe₄ tetrahedron]", "Zn2": "1 S at 2.35 Å and 3 Se (2 at 2.45 and 1 at 2.46 Å) [ZnSSe₃ tetrahedron]", "Mn": "2 S at 2.41 Å and 2 Se at 2.54 Å [MnS₂Se₂ tetrahedron, angles 103 to 112°]", "Se1": "3 Zn at 2.45 Å and 1 Mn at 2.54 Å", "Se2": "4 Zn (3 at 2.45 and 1 at 2.46 Å)", "S": "2 Zn at 2.35 Å and 2 Mn at 2.41 Å"}, "shortest_distances_of_other_pairs_Å": {"Zn–Mn": 3.86, "Zn–Zn": 3.89, "Mn–Mn": 3.99}, "lowest_mixture_of_other_formulas": [{"formula": "ZnSe", "space_group": "F-43m", "share_of_atoms": 0.8, "formation_energy_eV_per_atom": -0.851, "structure_is_from": "the Materials Project"}, {"formula": "MnS", "space_group": "F-43m", "share_of_atoms": 0.2, "formation_energy_eV_per_atom": -1.12, "structure_is_from": "the Materials Project"}], "energy_above_that_mixture_meV_per_atom": 13}, "notes_on_the_results": {"notes": ["Through its 4 Se, Zn1 shares corners with 11 Zn (Zn–Se–Zn 108 to 111°) and 1 Mn. Through its 3 Se and 1 S, Zn2 shares corners with 8 Zn (Zn–S/Se–Zn 109 to 112°) and 4 Mn. Through its 2 Se and 2 S, Mn shares corners with 10 Zn and 2 Mn (Mn–S–Mn 112°).", "The formation energy is relative to hcp Zn, antiferromagnetic δ-Mn (lower in r²SCAN than its usual form), trigonal Se and orthorhombic S₈.", "The MnS in the mixture lies 45 meV per atom below its usual form, which is in space group Fm-3m (COD 9008675).", "Without a U, the gap in r²SCAN of a compound with moments on an open d shell can be several times too narrow."]}, "run_times": {"relaxation_and_ground_state": ["The learned potential PET-OMat, first guess at the structure, which DFT may not use (10 atoms): 5 s on 4 vCPUs (AMD EPYC).", "r²SCAN single point, 8 runs (spin-polarised): from 16 s (10 atoms, 40 k-points) to 83 s (10 atoms, 160 k-points) on 4 vCPUs, summing to 4.3 min.", "r²SCAN single point, 3 runs (20 atoms, spin-polarised): from 14 s (30 k-points, light settings) to 33 s (100 k-points) on 16 vCPUs (AMD EPYC), summing to 64 s.", "r²SCAN relaxation (10 atoms, 40 k-points, spin-polarised, 4 steps): 28 s on 4 vCPUs (AMD EPYC).", "r²SCAN relaxation (20 atoms, 24 k-points, spin-polarised, 4 steps): 19 s on 16 vCPUs (AMD EPYC).", "r²SCAN single point with band energies, 2 runs (20 atoms, 100 k-points, spin-polarised): 47 s (bands at 11 k-points) and 70 s (bands at 57 k-points) on 16 vCPUs (AMD EPYC).", "Together these used 73 vCPU-minutes."]}}